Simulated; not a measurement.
{"formula": "CuAl2", "space_group": "I4/mcm", "property": "core-level binding energy in X-ray photoemission", "of": {"line": "Al 2p3/2"}, "method": {"name": "HSE06 without the valence electrons' spin–orbit coupling, with a core electron lifted to the Fermi level on one atom in a supercell of 24 atoms, and the valence electrons relaxed (ΔSCF)", "program": "dft", "known_error": "In our tests without moments, this calculation in HSE06 missed 25 measured lines of B to Ti by 0.45 eV on average, mostly on the low side."}, "notes": ["The energies are the calculation's own, with no measured line to set their scale. In the supercell, the DFT code's search for a lower state of the electrons was off. Satellites, vibrations and surfaces are left out.", "The remaining notes are on the crystal's structure and ground state.", "A real form can lie above another if it is made at high pressure or temperature. DFT can also misrank two forms, as r²SCAN puts rutile above anatase, and hcp Co above bcc."], "values": {"binding_energy_from_the_fermi_level_eV": 72.79, "counted_from": "the Fermi level"}, "structure": {"cell": {"a": 5.997, "c": 4.805}, "sites": [["Cu", "4a", 0, 0, 0.25], ["Al", "8h", 0.1594, 0.6594, 0]], "relaxed_in": "r²SCAN", "starting_structure": "a measured one from the Crystallography Open Database"}, "ground_state": {"method": "r²SCAN", "program": "dft", "energy_above_hull_meV_per_atom": 52, "magnetic_order": "none"}, "notes_on_the_results": {"notes": ["The same calculation in plain r²SCAN gives 74.34 eV. Part of that difference is the core's own, and alike in all of the element's crystals.", "The remaining notes are on the crystal's structure and ground state.", "The crystal lies 52 meV per atom above another structure of this formula, one from the Materials Project in space group Fm-3m."]}, "run_times": {"this_property": ["HSE06 single point (6 atoms, 256 k-points): 23 s on 16 vCPUs (AMD EPYC).", "HSE06 ΔSCF core-level binding energy from a ground state and a spin-polarised core-hole run (24 atoms, 4×4×4 k-mesh): 9.2 min on 16 vCPUs (AMD EPYC).", "r²SCAN single point (6 atoms, 256 k-points): 3 s on 4 vCPUs (AMD EPYC).", "r²SCAN ΔSCF core-level binding energy from a ground state and a spin-polarised core-hole run (24 atoms, 4×4×4 k-mesh): 29 s on 16 vCPUs (AMD EPYC).", "Together these used 2.7 vCPU-hours."]}}